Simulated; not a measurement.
{"formula": "Ba2AgAs3", "space_group": "Fmmm", "property": "orbital make-up of the electronic states", "method": {"name": "r²SCAN+rVV10, with Löwdin's projections of the states", "program": "our DFT code", "known_error": "In our tests on 61 crystals, our DFT code and VASP agreed within 0.05 eV on a centre and 1 point on a share nine times in ten, but another choice of orbitals often changes a share by 10 to 60% of itself, and typically moves a centre by 0.1 eV, or by 0.3 for an early metal's d and 0.7 for a metal's p."}, "notes": ["Our DFT code projects the states on free atoms' orbitals, made orthogonal by Löwdin's method, and our own script averages over energy, so counts and shares are approximate.", "A shell's centre is the mean energy of the middle 80% of its filled states, over all its element's atoms, and its marks are the means around their 10% and 90% points. Its count includes its share of the bonds, so a formally empty shell has one too.", "Energies are from the Fermi level, and states are counted down to −12 eV, or −17 for Ba 5p, As 4s and As 4p. A shell may have gaps between its marks, so its centre is a mean and needn't be a level. Weight in a distant band can pull a mark far out, and the centre too.", "Densities of states are of both spins, and are converged to about 5%, except beside narrow peaks and in dips. Those at the Fermi level are averaged over about 0.1 eV, so beside a steep edge they take in its tail.", "The rest of the states lies in shells that aren't named, such as most elements' outer s, or in no orbital, as between the atoms. Most metals' empty p shells aren't projected on, so their neighbours' counts and shares take in part of that weight.", "The empty d shell of Ba is projected on for the shares, and not for the counts.", "The d shell of Ba is wide enough to take in part of the neighbours' states, so its weight at the Fermi level can be too high.", "These states are calculated without spin–orbit coupling, which would split Ba 5p."], "structure": {"cell": {"a": 9.283, "b": 9.672, "c": 15.063}, "sites": [["Ba", "8f", 0.25, 0.25, 0.25], ["Ba", "8g", 0.2357, 0, 0], ["Ag", "8i", 0, 0, 0.3269], ["As", "8i", 0, 0, 0.1592], ["As", "16m", 0, 0.2248, 0.4169]], "relaxed_in": "r²SCAN+rVV10", "starting_structure": "a calculated one from the Alexandria database"}, "values": {"filled_shells": {"Ba 5p": {"electrons_per_atom": 6.0, "centre_eV": -13.72, "lower_mark_eV": -14.1, "upper_mark_eV": -12.9}, "Ag 4d": {"electrons_per_atom": 9.8, "centre_eV": -5.37, "lower_mark_eV": -5.8, "upper_mark_eV": -4.3}, "As 4s": {"electrons_per_atom": 1.8, "centre_eV": -10.74, "lower_mark_eV": -12.9, "upper_mark_eV": -6.5}, "As 4p": {"electrons_per_atom": 4.1, "centre_eV": -2.69, "lower_mark_eV": -6.4, "upper_mark_eV": -0.7}}, "states_at_the_fermi_level_per_eV_per_atom": 0.28, "mean_states_per_eV_per_atom_in_ranges_from_the_fermi_level": {"−1.5 to 0 eV": 0.42, "−0.3 to 0 eV": 0.31, "0 to 0.3 eV": 0.29, "0 to 1.5 eV": 0.38}, "shares_at_the_fermi_level_percent": {"As 4p": 63, "Ba 5d": 19, "As 4s": 8, "Ag 4d": 2, "the rest": 9}, "states_at_the_fermi_level_per_eV_per_atom_of_its_element": {"Ba 5d": 0.16, "Ag 4d": 0.029, "As 4s": 0.043, "As 4p": 0.36}}, "ground_state": {"method": "r²SCAN+rVV10", "program": "our DFT code", "energy_above_hull_meV_per_atom": 96, "magnetic_order": "none"}, "notes_on_the_results": {"notes": ["Within 1.5 eV of the Fermi level the density of states, per eV and atom and averaged over about 0.1 eV, is highest (0.55) at −1.15 eV. Within 1.5 eV of the Fermi level it is lowest (0.17) at +0.50 eV."]}, "run_times": {"this_property": ["Our DFT code, r²SCAN+rVV10 single point with density of states, 2 runs (12 atoms, 6×6×6 k-mesh, 11×11×11 k-mesh for the density of states): 33 s to 2.0 min each on 16 vCPUs.", "Of these, the runs added for the analysis of the shells (methods run: r²SCAN+rVV10) used 8.8 vCPU-minutes.", "Of these, the runs added for the analysis of the Fermi level (methods run: r²SCAN+rVV10) used 31 vCPU-minutes.", "A calculation may also rest on runs that weren't added for it."]}}